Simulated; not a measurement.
{"material": "amorphous Ge₂₅Sb₂₁Se₅₄", "family": "infrared chalcogenide glasses", "design": {"base": "Se", "second": "Sb", "second_percent": 21, "third": "Ge", "third_percent": 25, "fourth": null, "fourth_percent": 0}, "nominal_atomic_percent": {"Ge": 25.0, "Sb": 21.0, "Se": 54.0}, "method": "One cell of this glass, which learned potentials quenched from the melt and DFT then relaxed. One cell's values scatter about the glass's. The melts were cooled under a load, which was chosen to bring six trial glasses near their measured densities. So fast a quench leaves more disorder than a real glass has, and the composition may really crystallise or unmix. VASP then calculated the cells in r²SCAN+rVV10 at one k-point, without spin. A cell counts as relaxed if no force is over 0.15 eV/Å. A learned potential proposes how the ions follow a strain or a field, and directions in which it slides are pinned. That can leave one cell's modulus a fifth too high. The moduli are Voigt's averages, an upper bound. Neighbours are counted within 0.4 Å of the sum of their covalent radii but not across four-membered rings, and their means are over the atoms. The mean bond length averages each kind of bond's median. The formation energy is from the elements' crystals and molecules, whose runs had their own cutoff and k-meshes, with no correction. The electrons' responses are plain r²SCAN's. The spectrum is of independent electrons on a finer mesh, with the empty bands raised by HSE06's shift. Tauc's line is fitted where α is 100,000 to 400,000 per cm. The index is at 1550 nm, from that spectrum alone. The index leaves out the defects' absorption, below the Tauc gap or under 0.25 eV in r²SCAN. A nearly gapless cell's index can be a fifth from the others'.", "check_against_measurements": {"summary": "Against measurements on chalcogenide films and glasses, this method's mean error, and its root-mean-square error in a change, were: density 3% low and 4% (32 cases, and 1 with no value); Young's modulus 14% low and 20% (32 cases); index 7% high and 11% (18 cases); dielectric constant κ 4% high and 24% (8 cases, and 2 with no value); Tauc gap 22% low and 29% (27 cases). Over amorphous materials of all sorts, they were 1% high and 2% for 50 bond lengths, and 1% high and 13% for 53 coordination numbers. Between like materials the Tauc gap did no better than predicting no change. There were too few cases to judge dielectric constant κ. No formation energy or thermal conductivity was compared.", "properties": {"density": {"bar": "met", "least_change_taken_as_resolved": "10%"}, "Young's modulus": {"bar": "missed, with an error in a change of 20%, against a bar of 13% and 44% for predicting no change", "least_change_taken_as_resolved": "22%"}, "refractive index": {"bar": "missed, with an error in a change of 11%, against a bar of 3.5% and 22% for predicting no change", "least_change_taken_as_resolved": "13%"}, "mean bond length": {"bar": "missed, with an error in a change of 2.7% among films, against a bar of 2% and 22% for predicting no change", "least_change_taken_as_resolved": "4%"}, "mean coordination number": {"bar": "missed, with an error in a change of 13% (15% among films), against a bar of 10% and 69% for predicting no change", "least_change_taken_as_resolved": "17%"}}, "failed": {"Tauc gap, between like materials": "an error in a change of 29%, against a bar of 9% and 24% for predicting no change"}}, "atoms_in_the_cell": {"Ge": 26, "Sb": 22, "Se": 56}, "density_g_per_cm3": 4.859, "youngs_modulus_gpa": 24.223, "mean_coordination": 2.808, "mean_bond_length_angstrom": 2.559, "formation_energy_ev_per_atom": -0.136, "bulk_modulus_gpa": 17.365, "shear_modulus_gpa": 9.555, "failures": [], "structure_from_the_learned_potential": {"cubic_cell_side_angstrom": 14.409, "positions_angstrom": {"Ge": [[5.518, 9.577, 9.41], [9.669, 5.498, 14.094], [11.691, 5.686, 6.588], [10.075, 6.133, 10.722], [8.186, 14.125, 14.305], [5.239, 4.022, 10.061], [0.677, 14.017, 2.348], [11.143, 4.947, 4.086], [3.967, 1.472, 7.413], [14.259, 11.506, 9.306], [13.133, 2.619, 4.923], [0.43, 7.973, 13.486], [10.093, 3.896, 1.893], [2.985, 4.939, 7.375], [10.681, 0.615, 6.785], [6.664, 9.686, 0.874], [7.206, 12.008, 4.468], [2.753, 2.298, 3.387], [0.214, 4.245, 6.328], [5.59, 7.202, 8.486], [14.041, 10.326, 2.533], [13.751, 4.694, 0.764], [3.41, 13.714, 4.538], [12.969, 5.984, 12.722], [6.043, 11.662, 12.524], [14.096, 13.247, 12.72]], "Sb": [[3.266, 10.934, 9.904], [3.066, 12.507, 7.465], [1.213, 10.53, 6.159], [2.444, 7.989, 5.34], [1.959, 2.004, 13.26], [3.175, 5.486, 13.612], [8.566, 5.825, 8.516], [6.379, 0.748, 10.442], [8.633, 7.866, 4.463], [6.173, 5.839, 1.7], [12.743, 8.924, 5.172], [7.17, 2.966, 13.964], [10.592, 8.928, 12.631], [7.221, 11.529, 8.597], [2.443, 10.694, 0.245], [9.512, 13.503, 2.207], [13.579, 13.439, 6.291], [12.191, 1.552, 14.14], [5.285, 8.424, 4.645], [10.763, 12.545, 9.915], [9.84, 3.222, 8.614], [5.57, 5.496, 4.489]], "Se": [[3.889, 3.351, 0.447], [0.059, 8.162, 3.366], [6.065, 9.432, 11.785], [5.996, 0.674, 14.3], [9.499, 2.531, 6.135], [14.046, 0.93, 11.673], [13.959, 10.139, 0.172], [9.273, 14.074, 8.484], [2.31, 4.682, 5.126], [7.712, 3.327, 2.16], [1.3, 6.341, 0.929], [11.973, 10.869, 3.465], [7.741, 14.283, 3.929], [13.53, 11.212, 11.536], [12.277, 11.522, 7.945], [2.585, 8.888, 12.766], [1.256, 3.83, 8.487], [7.428, 3.522, 10.622], [0.286, 2.343, 0.913], [1.392, 11.698, 3.355], [4.657, 1.435, 4.952], [8.043, 5.466, 5.281], [11.238, 13.545, 5.064], [4.772, 8.475, 2.063], [0.689, 1.042, 4.586], [12.831, 1.049, 7.736], [1.078, 13.513, 8.859], [12.174, 4.363, 8.522], [1.907, 13.013, 13.509], [9.311, 10.388, 9.733], [10.283, 7.49, 7.326], [8.168, 10.8, 2.606], [10.929, 4.336, 12.114], [4.087, 2.056, 10.763], [3.136, 0.067, 2.139], [12.369, 13.377, 14.386], [6.163, 0.509, 7.874], [3.089, 7.294, 7.856], [8.28, 10.853, 6.278], [11.034, 1.578, 2.2], [4.717, 13.024, 11.112], [8.341, 12.296, 12.751], [5.126, 3.904, 7.612], [4.756, 6.229, 10.662], [8.589, 7.33, 12.262], [8.336, 7.2, 1.856], [11.541, 7.171, 0.063], [11.108, 7.386, 3.567], [1.485, 4.257, 12.046], [13.501, 4.679, 3.306], [13.91, 6.619, 6.656], [5.132, 11.756, 0.321], [11.968, 7.707, 10.753], [0.933, 9.504, 8.73], [9.281, 1.512, 13.13], [4.897, 11.683, 4.61]]}}, "structure_relaxed_by_dft": {"cubic_cell_side_angstrom": 14.537, "positions_angstrom": {"Ge": [[5.599, 9.806, 9.647], [9.48, 5.218, 13.979], [11.972, 5.78, 6.541], [10.111, 6.208, 10.744], [8.313, 14.25, 14.44], [5.476, 4.113, 10.051], [0.941, 13.684, 1.813], [10.921, 4.882, 3.899], [3.886, 1.146, 7.797], [14.377, 11.765, 9.347], [13.159, 2.866, 5.002], [0.105, 7.649, 13.658], [9.948, 3.918, 1.645], [3.134, 4.956, 7.432], [10.83, 0.645, 6.89], [6.917, 9.597, 1.211], [7.195, 12.2, 4.62], [2.652, 2.119, 3.621], [0.272, 4.459, 6.367], [5.649, 7.453, 8.569], [14.422, 10.139, 2.297], [14.035, 4.518, 0.73], [3.161, 13.581, 4.636], [12.974, 5.777, 12.788], [5.977, 11.779, 12.859], [13.859, 13.303, 12.79]], "Sb": [[3.428, 11.301, 10.115], [3.116, 12.901, 7.769], [1.327, 10.625, 6.158], [2.502, 8.022, 5.538], [2.472, 2.247, 13.654], [3.124, 6.073, 13.311], [8.714, 5.922, 8.435], [6.618, 0.903, 10.572], [8.975, 7.926, 4.746], [6.068, 6.182, 1.777], [13.331, 9.269, 5.39], [6.554, 3.086, 14.246], [10.716, 8.774, 12.92], [7.345, 11.78, 8.825], [2.553, 10.948, 14.291], [9.554, 13.789, 2.297], [13.842, 13.815, 6.174], [11.897, 1.379, 13.993], [5.361, 8.47, 4.922], [10.953, 12.668, 10.028], [10.133, 3.392, 8.693], [5.669, 5.586, 4.561]], "Se": [[4.126, 3.558, 0.701], [0.081, 8.096, 3.418], [5.883, 9.558, 12.074], [6.076, 0.546, 14.485], [9.652, 2.569, 6.247], [13.466, 0.698, 11.615], [14.006, 9.956, 14.526], [9.452, 14.264, 8.628], [2.445, 4.752, 5.168], [7.527, 3.533, 2.115], [1.434, 6.385, 0.869], [12.885, 11.348, 3.533], [7.698, 14.468, 4.0], [13.753, 11.214, 11.589], [12.4, 11.765, 8.014], [1.929, 8.079, 12.129], [1.357, 3.876, 8.495], [7.638, 3.517, 10.653], [0.631, 2.356, 0.966], [2.029, 11.278, 2.367], [4.393, 1.105, 5.26], [8.177, 5.472, 5.253], [11.426, 13.785, 5.095], [4.801, 8.7, 2.356], [0.367, 1.137, 4.429], [12.985, 1.167, 7.758], [1.038, 13.803, 9.097], [12.415, 4.638, 8.693], [1.584, 13.387, 13.746], [9.391, 10.574, 9.889], [10.393, 7.604, 7.353], [8.279, 10.95, 2.877], [10.779, 4.256, 12.076], [4.34, 2.227, 10.992], [3.256, 14.532, 2.262], [12.312, 13.375, 0.063], [6.301, 0.607, 8.036], [3.141, 7.338, 8.065], [8.303, 11.115, 6.461], [10.861, 1.623, 2.096], [4.792, 13.25, 11.423], [8.283, 12.188, 13.182], [5.314, 4.04, 7.65], [5.103, 6.327, 10.768], [8.616, 7.526, 12.144], [8.292, 7.453, 1.957], [11.458, 6.789, 0.038], [11.196, 7.344, 3.605], [1.687, 4.238, 12.165], [13.418, 4.643, 3.148], [14.226, 6.85, 6.816], [4.923, 11.897, 0.459], [12.125, 7.656, 10.974], [1.006, 9.817, 8.685], [9.48, 1.175, 12.96], [4.898, 11.773, 4.855]]}}, "run_times": ["melt and quench on a learned NEP in LAMMPS, and an anneal on PET-MAD-S 1.6, 6 runs (96 to 104 atoms): 1,129 to 1,250 s each on 4 vCPUs (AMD EPYC).", "r²SCAN+rVV10 relaxation in VASP, 6 runs (96 to 104 atoms): 966 to 2,566 s each on 16 vCPUs (AMD EPYC, Intel Xeon).", "r²SCAN response to a field in VASP, 4 runs (96 to 104 atoms): 1,918 to 2,764 s each on 16 vCPUs (AMD EPYC, Intel Xeon).", "r²SCAN+rVV10 force constants in VASP, 4 runs (96 to 104 atoms): 573 to 796 s each on 16 vCPUs (AMD EPYC).", "r²SCAN+rVV10 elastic constants in VASP, 6 runs (96 to 104 atoms): 739 to 1,264 s each on 16 vCPUs (AMD EPYC, Intel Xeon).", "HSE06 levels in VASP, 4 runs (96 to 104 atoms): 164 to 186 s each on 16 vCPUs (AMD EPYC).", "r²SCAN optical spectrum in VASP, 4 runs (96 to 104 atoms): 365 to 887 s each on 16 vCPUs (AMD EPYC, Intel Xeon)."]}